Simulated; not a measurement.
{"formula": "Y2Fe3Si", "space_group": "P6_3/mmc", "property": "magnetic ground state among collinear orders", "method": {"name": "r²SCAN", "program": "dft", "known_error": "On metals of V to Ni other than oxides and halides in our tests, it told rightly whether a magnet has a net moment or is an antiferromagnet in 82 of 96, made strong magnets' net moments 14% too large on average, and gave moments to 13 of 22 that have no magnetic order. Its competing phases and elements may have used any of our builds. Put on one zero, their energies agreed within 0.13 meV per atom in nine of ten, but about one magnetic run in fifty ended in another state."}, "notes": ["The moments are spins alone, and a site's is that within a sphere whose radius is about 0.4 of its atom's shortest bond.", "r²SCAN puts the magnetic metals Cr, Fe and Co too low in energy beside many of their compounds, so one that has been made can seem unstable, most of all where that element is among its competing phases.", "Plain r²SCAN's moments in the antiferromagnetic metals that we tested were about right where the measured ones are large, but 1 to 2 μB too high where those are about 2 μB or less. Plain r²SCAN also gives moments, small or large, to many metals that have no magnetic order."], "caution": "Some of these results are doubtful; see the notes after them.", "values": {"magnetic_order": "antiferromagnetic", "kind_of_order_is_decided_in_this_method": true, "net_moment_μB_per_formula_unit": 0.0, "site_moments_μB": {"Y": [0.15, -0.15], "Fe": [2.56, -2.56]}, "list_of_orders": [{"order": "the ground state's order (spins opposed in none of the Fe–Fe pairs at 2.56 Å, none at 2.65 Å, none at 4.52 Å and all at 4.56 Å)", "energy_meV_per_magnetic_atom": -86}, {"order": "spins opposed in none of the Fe–Fe pairs at 2.56 Å, none at 2.65 Å, none at 4.52 Å and half at 4.56 Å", "energy_meV_per_magnetic_atom": -38}, {"order": "parallel spins", "energy_meV_per_magnetic_atom": 0}, {"order": "spins opposed in none of the Fe–Fe pairs at 2.56 Å, 2/3 at 2.65 Å, 2/3 at 4.52 Å and 2/3 at 4.56 Å", "energy_meV_per_magnetic_atom": 18.8}]}, "structure": {"cell": {"a": 5.208, "c": 8.479}, "sites": [["Y", "4f", "1/3", "2/3", 0.0615], ["Fe", "6h", 0.8308, 0.6616, 0.25], ["Si", "2a", 0, 0, 0]], "relaxed_in": "r²SCAN", "starting_structure": "a calculated one from the Alexandria database"}, "ground_state": {"method": "r²SCAN", "program": "dft", "energy_above_hull_meV_per_atom": 88}, "notes_on_the_results": {"notes": ["By their coarse meshes of k-points, the list's energies can be several meV off.", "Spins are parallel out to 2.64 Å, and opposed in half of the Fe–Fe pairs at 4.51 Å and in all at 5.18 Å. The spins form alternating (001) layers, 4.2 Å apart.", "This is the lowest state found from 15 collinear starts. The list's distances and energies, per Fe, are from rougher runs with fewer k-points, on the structure relaxed from parallel spins. With the two compared states relaxed and with the full k-points, this state lies 90 meV per Fe below parallel spins. The list leaves out further states, from +60 up."]}}